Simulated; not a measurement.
{"formula": "RbWOBr4", "space_group": "C2/m", "property": "one free layer's structure and bands, and the energy to peel it off the crystal", "method": {"name": "r²SCAN+U+rVV10 (U = 3 eV on W), with HSE06 for the gap that is marked so", "program": "dft", "known_error": "Layers with moments or a Hubbard U are all but untested against measurement, and in our tests of r²SCAN+rVV10 on others its exfoliation energies lay within the wide scatter of measurements for three crystals and 35% under the one measurement for a fourth, the gaps of 11 monolayers were on average a fifth narrower than tunnelling spectra give on a substrate (which itself narrows them), and the ionisation energies of three dichalcogenides were within 0.15 eV of the usual values on a substrate, so that with the narrow gaps their affinities came out 0.4 to 0.6 eV too large, while wide-gap BN's ionisation energy was 1.5 eV too small. Those tests were all without HSE06."}, "notes": ["The gap is called direct or indirect in the zone of the layer's magnetic cell.", "The layer's gap and levels depend on the Hubbard U, and on the program: in our tests on three such layers, two programs' gaps differed by 0.03 to 0.5 eV.", "The layer's other figures leave out spin–orbit coupling.", "The free layer keeps the order of spins that it has within the crystal, and no other was tried.", "The shortest contact between the crystal's layers is Br–Br.", "The layer was relaxed with about 14 Å of vacuum between its images, keeping its symmetry, and wasn't tested for distortions or unstable vibrations. Its cell is converged to about 0.3% by its stress, with any steps made between relaxations in fixed cells.", "The space group and the ground state are the bulk crystal's, as are the sizes of the errors in the later notes, though their warnings about the method hold for the layer too.", "The remaining notes are on the crystal's structure and ground state.", "The magnetic orders were compared without spin–orbit coupling, which is strong on W, and can change which is lowest.", "r²SCAN+U+rVV10 can choose the wrong magnetic order, or give one to a crystal that really has none.", "A U can give moments to a compound with one d electron that really has none, as it does the metal SrVO₃, and VO₂, whose ions really pair."], "caution": "Some of these results are doubtful; see the notes after them.", "values": {"exfoliation_energy_meV_per_Å2": 13.6, "exfoliation_energy_meV_per_atom": 59, "layer_band_gap_eV": 1.48, "layer_gap_is_direct": false, "layer_least_direct_gap_eV": 1.61, "layer_valence_top_at": "S", "layer_conduction_bottom_at": "Γ", "layer_band_gap_hse06_eV": 1.34, "layer_band_gap_with_spin_orbit_eV": 1.42, "layer_ionisation_energy_eV": 7.08, "layer_electron_affinity_eV": 5.6, "layer_magnetic_order": "antiferromagnetic", "layer_thickness_between_outermost_nuclei_Å": 3.64, "layer_strain_when_freed_percent": {"least": -0.4, "greatest": 0.0}, "layer_spacing_in_the_crystal_Å": 6.3, "shortest_contact_between_layers_Å": 3.71}, "structure": {"free_layer": {"layer_group_in_its_standard_setting": "pmmm", "cell": {"a": 3.794, "b": 15.976, "gamma": 90.0}, "columns": ["element", "x", "y", "height_Å", "moment_within_its_sphere_μB"], "atoms": [["Rb", 0.0, 0.0, 0.0, 0.0], ["Rb", 0.0, 0.5, 0.0, 0.0], ["W", 0.5, 0.25, 0.0, -0.44], ["W", 0.5, 0.75, 0.0, 0.44], ["O", 0.0, 0.25, 0.0, 0.06], ["O", 0.0, 0.75, 0.0, -0.06], ["Br", 0.5, 0.1392, -1.818, 0.0], ["Br", 0.5, 0.6392, -1.818, 0.0], ["Br", 0.5, 0.3611, -1.813, 0.0], ["Br", 0.5, 0.8611, -1.813, 0.0], ["Br", 0.5, 0.1389, 1.813, 0.0], ["Br", 0.5, 0.6389, 1.813, 0.0], ["Br", 0.5, 0.3608, 1.818, 0.0], ["Br", 0.5, 0.8608, 1.818, 0.0]], "relaxed_in": "r²SCAN+U+rVV10 (U = 3 eV on W)"}, "bulk_crystal": {"cell": {"a": 13.301, "b": 3.795, "c": 8.024, "beta": 108.61}, "sites": [["Rb", "2a", 0, 0, 0], ["W", "2d", 0, 0.5, 0.5], ["O", "2c", 0, 0, 0.5], ["Br", "4i", 0.3532, 0, 0.2039], ["Br", "4i", 0.3611, 0, 0.6536]], "relaxed_in": "r²SCAN+U+rVV10 (U = 3 eV on W)", "starting_structure": "a calculated one, made by putting other elements into a structure from the Materials Project or the Crystallography Open Database and relaxing it with the learned potential PET-OMat"}}, "ground_state": {"method": "r²SCAN+U+rVV10", "program": "dft", "energy_above_hull_meV_per_atom": 15, "magnetic_order": "antiferromagnetic"}, "notes_on_the_results": {"notes": ["Where the edges lie is less sure than the gap, since other valleys may come close.", "In HSE06, by the DFT code, at the same positions and without spin–orbit coupling, the layer's gap is 1.34 eV. The crystal's gap in HSE06 is 1.16 eV.", "In the DFT code's r²SCAN+U+rVV10, the layer's gap is 1.42 eV with spin–orbit coupling and 1.48 eV without. The run with the coupling was started with the spins along the layer's normal.", "The cell given is the layer's magnetic one, with 2 times the area of its chemical cell.", "Its electrons with a Hubbard U keep the orbitals that they fill in the crystal.", "The remaining notes are on the crystal's structure and ground state.", "The gap in r²SCAN+U+rVV10 may be too narrow, but a U on Mo or W can also open a gap in a crystal that is really a metal."]}, "run_times": {"this_property": ["r²SCAN+U+rVV10 single point, 8 runs (14 atoms, spin-polarised): from 8 s (60 k-points) to 29 s (12 k-points, cell with vacuum) on 16 vCPUs, summing to 2.2 min.", "r²SCAN+U+rVV10 relaxation in a fixed cell, 4 runs (14 atoms, 12 k-points, spin-polarised, cell with vacuum, 4 steps): 18 to 42 s each on 16 vCPUs, summing to 2.2 min.", "r²SCAN+U+rVV10 single point with band energies, 5 runs (14 atoms, spin-polarised, cell with vacuum): from 13 s (6 k-points, bands at 12 k-points) to 91 s (12 k-points, bands at 43 k-points) on 16 vCPUs (Intel Xeon), summing to 3.9 min.", "HSE06 single point with band energies, 2 runs (14 atoms, 6 k-points, bands at 2 k-points, spin-polarised, cell with vacuum): 40 to 60 s each on 32 vCPUs (Intel Xeon).", "HSE06 single point with band energies, 2 runs (14 atoms, 24 k-points, bands at 2 k-points, spin-polarised): 14 to 54 s each on 16 vCPUs.", "PBEsol+U single point, 4 runs (14 atoms, spin-polarised): from 7 s (12 k-points) to 15 s (4 k-points, cell with vacuum) on 4 vCPUs, summing to 42 s.", "PBEsol+U search for the lowest filling of the orbitals, 2 runs (14 atoms, spin-polarised, light settings): 33 s (12 k-points) and 42 s (4 k-points, cell with vacuum) on 4 vCPUs.", "r²SCAN+U+rVV10+SOC single point with band energies (14 atoms, 6 k-points, bands at 12 k-points, cell with vacuum): 46 s on 16 vCPUs (Intel Xeon).", "Together these used 3.7 vCPU-hours."]}}